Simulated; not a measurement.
{"formula": "Sr2CaWN4", "space_group": "Pmn2_1", "property": "orbital make-up of the electronic states", "method": {"name": "r²SCAN, with Löwdin's projections of the states", "program": "our DFT code", "known_error": "In our tests on 61 crystals, our DFT code and VASP agreed within 0.05 eV on a centre and 1 point on a share nine times in ten, but another choice of orbitals often changes a share by 10 to 60% of itself, and typically moves a centre by 0.1 eV, or by 0.3 for an early metal's d and 0.7 for a metal's p."}, "notes": ["Our DFT code projects the states on free atoms' orbitals, made orthogonal by Löwdin's method, and our own script averages over energy, so counts and shares are approximate.", "A shell's centre is the mean energy of the middle 80% of its filled states, over all its element's atoms, and its marks are the means around their 10% and 90% points. Its count includes its share of the bonds, so a formally empty shell has one too.", "What a shell has below the lowest energy that is counted, as in the 2s bands of N, O and F, is left out, so its count can be short.", "Energies are from the valence-band top, and states are counted down to −12 eV. A shell may have gaps between its marks, so its centre is a mean and needn't be a level. Weight in a distant band can pull a mark far out, and the centre too.", "The shares of the highest filled and the lowest empty state are means over any states that are degenerate with them. Those within 0.3 eV can differ, since a flatter band nearby can outweigh that state.", "The empty d shells of Sr and Ca are projected on for the shares, and not for the counts.", "The d shells of Sr and Ca are wide enough to take in part of the neighbours' states, so their weight in the filled states can be too high.", "These states are calculated without spin–orbit coupling, which would split W 5d.", "The remaining notes are on the crystal's structure and ground state.", "The gap in r²SCAN is typically 20 to 30% too narrow, by our tests."], "caution": "Some of these results are doubtful; see the notes after them.", "values": {"filled_shells": {"W 5d": {"electrons_per_atom": 3.5, "centre_eV": -3.15, "lower_mark_eV": -3.5, "upper_mark_eV": -2.8}, "N 2p": {"electrons_per_atom": 4.5, "centre_eV": -1.79, "lower_mark_eV": -3.3, "upper_mark_eV": -0.4}}, "shares_within_0.3_eV_of_the_valence_band_top_percent": {"N 2p": 89, "Sr 4d": 6, "Ca 3d": 2, "the rest": 3}, "shares_within_0.3_eV_of_the_conduction_band_bottom_percent": {"Sr 4d": 24, "W 5d": 11, "Ca 3d": 8, "N 2p": 7, "the rest": 50}, "shares_of_the_highest_filled_state_percent": {"N 2p": 94, "Ca 3d": 1, "the rest": 4}, "shares_of_the_lowest_empty_state_percent": {"Sr 4d": 9, "N 2p": 5, "W 5d": 3, "Ca 3d": 2, "the rest": 81}}, "structure": {"cell": {"a": 7.669, "b": 6.862, "c": 5.637}, "sites": [["Sr", "4b", 0.2443, 0.1762, 0], ["Ca", "2a", 0, 0.3563, 0.4923], ["W", "2a", 0, 0.6703, 0.9682], ["N", "2a", 0, 0.4103, 0.0739], ["N", "2a", 0, 0.6605, 0.6416], ["N", "4b", 0.2099, 0.8042, 0.044]], "relaxed_in": "r²SCAN", "starting_structure": "a calculated one from the Alexandria database"}, "ground_state": {"method": "r²SCAN", "program": "our DFT code", "energy_above_hull_meV_per_atom": 55, "magnetic_order": "none"}, "notes_on_the_results": {"notes": ["The rest of the states lies in shells that aren't named, such as most elements' outer s, or in no orbital, as between the atoms. At the conduction-band bottom it is so large that the named shells are a poor description. Most metals' empty p shells aren't projected on, so their neighbours' counts and shares take in part of that weight."]}, "run_times": {"this_property": ["Our DFT code, r²SCAN single point with density of states, 2 runs (16 atoms, 80 k-points, 640-point k-mesh for the density of states): 58 to 64 s each on 16 vCPUs (AMD EPYC).", "Of these, the runs added for the analysis of the shells (methods run: r²SCAN) used 17 vCPU-minutes.", "Of these, the runs added for the analysis of the band edges (methods run: r²SCAN) used 15 vCPU-minutes.", "A calculation may also rest on runs that weren't added for it."]}}